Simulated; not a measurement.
{"formula": "RuAs2", "space_group": "Pnnm", "property": "surface energy and band edges", "of": {"face": "(1 1 0)", "termination": "As, with As at 1.09 Å and 2 Ru at 1.89 Å beneath it as cut"}, "method": {"name": "r²SCAN on a slab, with HSE06 for the band edges that are marked so", "program": "dft", "known_error": "In our tests on ten faces, ionisation energies were on average 0.4 eV off in HSE06 and 0.8 in r²SCAN, and up to 1.1 and 1.7 too low (MgO), and seven faces' affinities 0.3 and 0.4 eV off on average, and up to 0.9 and 1.2; the surface energy is untested."}, "notes": ["The band edges given are the crystal's own.", "Broken As–As bonds may be left dangling, and a face that rebonds can have a far lower energy and other band edges.", "The surface stress is rough: in our test on one face of a metal, it went from 0.8 to 1.9 N/m with the mesh and the thickness.", "The cut breaks 8.1 As–As (2.49 Å) and 8.1 Ru–As (2.46 Å) bonds per nm², for the two new faces together.", "The slab is bare and stoichiometric. A learned potential (PET-OMat) chose its cut and starting positions, from which r²SCAN relaxed it, with its middle held. A reconstruction may have been missed."], "caution": "Some of these results are doubtful; see the notes after them.", "structure": {"cell": {"a": 5.435, "b": 6.202, "c": 3.001}, "sites": [["Ru", "2a", 0, 0, 0], ["As", "4g", 0.1708, 0.3668, 0]], "relaxed_in": "r²SCAN", "starting_structure": "a measured one from the Crystallography Open Database", "slab": {"atoms": 36, "thickness_A": 24.5, "surface_cell": {"a": 3.0, "b": 8.25, "gamma": 90.0}}}, "values": {"surface_energy_J_per_m2": 1.58, "ionisation_energy_eV": 5.33, "electron_affinity_eV": 4.76, "ionisation_energy_hse06_eV": 5.67, "electron_affinity_hse06_eV": 4.71, "work_function_eV": 4.61, "gap_at_face_eV": 0.0, "tensile_surface_stress_averaged_over_directions_N_per_m": 2.2, "outer_atoms_move_out_from_slab_middle_A": {"As": -0.53}}, "ground_state": {"method": "r²SCAN", "program": "dft", "energy_above_hull_meV_per_atom": 0, "magnetic_order": "none"}, "notes_on_the_results": {"notes": ["Relaxing moves As atoms by up to 1.2 Å, so the values are of a face that has rearranged, and may no longer end as it was cut.", "The face has states of its own at the Fermi level. Moments or a larger reconstruction could open a gap and lower the energy.", "In the slab's middle the Fermi level lies 0.1 eV above the crystal's gap. In a thick crystal, charge would pass between the face and the inside and bend the bands, so the ionisation energy and the affinity may be too high by about as much.", "The band edges in HSE06 rest on its gap for the crystal, of 0.95 eV. In our tests on eight semiconductors of Ru or Ir, HSE06's gaps were 0.3 eV wider than measured on average, and r²SCAN's were the nearer in six.", "HSE06 was run on a mesh that is coarse for a slab with no gap, so its band edges are less sure.", "The remaining notes are on the crystal's structure and ground state.", "At its size, the gap in r²SCAN is typically 20 to 40% too narrow, by our tests, and can be under half the real one."]}, "run_times": {"this_property": ["The learned potential PET-OMat, first guess at the structure, which DFT may not use (6 atoms): 10 s on 4 vCPUs (Intel Xeon).", "The learned potential PET-OMat, screening and relaxations of candidate slabs, 3 runs (at most 128 atoms): from 25 s (1 face) to 3.0 min (14 faces) on 16 vCPUs (AMD EPYC), summing to 4.2 min.", "r²SCAN relaxation in a fixed cell, 8 runs (cell with vacuum): from 26 s (30 atoms, 16 k-points, 5 steps) to 48 s (42 atoms, 36 k-points, 3 steps) on 16 vCPUs (AMD EPYC), summing to 4.6 min.", "r²SCAN single point, 7 runs: from 15 s (6 atoms, 2,025 k-points) to 99 s (36 atoms, 126 k-points, cell with vacuum) on 16 vCPUs (AMD EPYC), summing to 5.7 min.", "r²SCAN single point, 5 runs: from 12 s (6 atoms, 360 k-points) to 63 s (18 atoms, 60 k-points, cell with vacuum) on 4 vCPUs (AMD EPYC), summing to 3.0 min.", "HSE06 single point with band energies (6 atoms, 225 k-points, bands at 8 k-points): 28 s on 16 vCPUs (AMD EPYC).", "r²SCAN single point with band energies, 2 runs (6 atoms, bands at 1 k-point): 7 s (250 k-points) and 8 s (225 k-points) on 4 vCPUs (AMD EPYC).", "r²SCAN single point with band energies (24 atoms, 60 k-points, bands at 37 k-points, cell with vacuum): 65 s on 16 vCPUs (AMD EPYC).", "HSE06 single point (30 atoms, 16 k-points, cell with vacuum): 3.2 min on 16 vCPUs (AMD EPYC).", "HSE06 single point, 2 runs (cell with vacuum): 2.2 min (18 atoms, 18 k-points) and 9.6 min (24 atoms, 21 k-points) on 16 vCPUs (AMD EPYC).", "Together these used 8.5 vCPU-hours.", "These runs were for 3 cuts of its faces together."]}}